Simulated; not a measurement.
{"formula": "La8Co3Rh", "space_group": "Cm", "property": "plasma frequency and Fermi velocity", "method": {"name": "r²SCAN", "program": "The DFT code and BoltzTraP2 26.3.1", "known_error": "In our tests on 28 metals, its plasma frequencies missed the measured ones by 13% in the median and were mostly too high, most of all in the magnets Fe and FeSn, at 1.7 and 2.6 times the measured."}, "notes": ["BoltzTraP2 interpolated the bands from 1171 irreducible k-points. The sums over the Fermi surface are at 300 K, without spin–orbit coupling. The plasma frequency is Drude's, unscreened. All electrons are taken to have one mean free path λ, which isn't calculated. Correlations that make electrons heavier are left out.", "The remaining notes are on the crystal's structure and ground state.", "r²SCAN puts the magnetic metals Cr, Fe and Co too low in energy beside many of their compounds, so one that has been made can seem unstable, most of all where that element is among its competing phases."], "values": {"plasma_frequency_eV": 2.14, "rms_fermi_velocity_1e5_m_per_s": 2.84, "resistivity_times_mean_free_path_1e-16_ohm_m2": 32.9, "lowest_plasma_frequency_eV": 1.71, "highest_plasma_frequency_eV": 2.44, "resistivity_times_mean_free_path_along_best_axis_1e-16_ohm_m2": 25.9, "resistivity_times_mean_free_path_along_worst_axis_1e-16_ohm_m2": 46.8}, "structure": {"cell": {"a": 16.814, "b": 5.578, "c": 8.95, "beta": 108.33}, "sites": [["La", "2a", 0, 0, 0], ["La", "2a", 0.1002, 0, 0.6716], ["La", "2a", 0.2053, 0, 0.3613], ["La", "2a", 0.3071, 0, 1.0083], ["La", "2a", 0.4313, 0, 0.6889], ["La", "2a", 0.54, 0, 0.3174], ["La", "2a", 0.7751, 0, 0.706], ["La", "2a", 0.8847, 0, 0.3476], ["Co", "2a", 0.0554, 0, 0.3193], ["Co", "2a", 0.261, 0, 0.7193], ["Co", "2a", 0.9511, 0, 0.7181], ["Rh", "2a", 0.3665, 0, 0.3272]], "relaxed_in": "r²SCAN", "starting_structure": "a calculated one from the Alexandria database"}, "ground_state": {"method": "r²SCAN", "program": "dft", "energy_above_hull_meV_per_atom": 143, "magnetic_order": "none"}, "notes_on_the_results": {"notes": ["The plasma frequency is 2.44 eV along b, 2.19 at 4° from c and 1.71 at 4° from the normal to the bc plane, with a root mean square of 2.14. On their own k-mesh, these sums have 0.72 states per eV and atom at the Fermi level.", "The resistivity times λ is 25.9 × 10⁻¹⁶ Ω m² along b, 32.0 at 8° from c and 46.8 at 8° from the normal to the bc plane, with a harmonic mean of 32.9."]}, "run_times": {"this_property": ["r²SCAN single point with band energies, 8 runs (12 atoms, 135 k-points): from 74 s (bands at 64 k-points) to 2.5 min (bands at 586 k-points) on 16 vCPUs (Intel Xeon), summing to 15 min.", "BoltzTraP2, band interpolation and Boltzmann transport, 4 runs (12 atoms, 9 bands): from 2 s (64 irreducible k-points) to 9 s (1,171 irreducible k-points) on 4 vCPUs (AMD EPYC), summing to 16 s.", "Together these used 4.1 vCPU-hours."]}}